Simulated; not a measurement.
{"formula": "Ba7AuSb2O2", "space_group": "I4/mmm", "property": "electric field gradients and quadrupole couplings", "method": {"name": "r²SCAN+rVV10", "program": "dft", "known_error": "These runs use the DFT code's usual PAW data, as the ground state did."}, "notes": ["The gradients are for atoms at rest. Vzz is the tensor's principal value of largest size. A coupling is the size of eQVzz/h, for the isotope's tabulated quadrupole moment Q (Stone, IAEA, INDC(NDS)-0833, 2021). A site's number counts its element's sites in the structure's order.", "Spin–orbit coupling is left out, which can move the gradients at and beside Au and Sb. In our tests it moved some heavy elements' by next to nothing, and Bi's in Bi₂Se₃ by over half.", "At Ba1, Ba2, Ba3, Sb and O, a coarser mesh of k-points may change the gradient by up to a quarter, or by 0.04 × 10²¹ V/m² where it is small.", "The remaining notes are on the crystal's structure and ground state.", "r²SCAN+rVV10 can give a metal moments that are too large, or that the real one lacks, and can choose the wrong order."], "caution": "The crystal's structure or ground state is in some doubt; see the notes after the results.", "structure": {"cell": {"a": 5.297, "c": 28.706}, "sites": [["Ba", "2a", 0, 0, 0], ["Ba", "4e", 0, 0, 0.1995], ["Ba", "8g", 0, 0.5, 0.0932], ["Au", "2b", 0, 0, 0.5], ["Sb", "4e", 0, 0, 0.3217], ["O", "4e", 0, 0, 0.0959]], "relaxed_in": "r²SCAN+rVV10", "starting_structure": "a calculated one from the Alexandria database"}, "values": {"sites": {"Ba1": {"Vzz_1e21_V_per_m2": -13.0, "asymmetry": 0.39, "isotope": "137Ba", "quadrupole_coupling_size_MHz": 74.4, "highest_NQR_line_MHz": 38.1}, "Ba2": {"Vzz_1e21_V_per_m2": -4.76, "asymmetry": 0.01, "isotope": "137Ba", "quadrupole_coupling_size_MHz": 27.1, "highest_NQR_line_MHz": 13.6}, "Ba3": {"Vzz_1e21_V_per_m2": -16.8, "asymmetry": 0.01, "isotope": "137Ba", "quadrupole_coupling_size_MHz": 95.8, "highest_NQR_line_MHz": 47.9}, "Au": {"Vzz_1e21_V_per_m2": 3.19, "asymmetry": 0.32, "Vzz_axis": "at right angles to c", "isotope": "197Au", "quadrupole_coupling_size_MHz": 42.2, "highest_NQR_line_MHz": 21.5}, "Sb": {"Vzz_1e21_V_per_m2": -5.88, "asymmetry": 0.09, "isotope": "121Sb", "quadrupole_coupling_size_MHz": 77.2, "highest_NQR_line_MHz": 23.1}, "O": {"Vzz_1e21_V_per_m2": 2.66, "asymmetry": 0.02, "isotope": "17O", "quadrupole_coupling_size_MHz": 1.65, "highest_NQR_line_MHz": 0.494}}}, "ground_state": {"method": "r²SCAN+rVV10", "program": "dft", "energy_above_hull_meV_per_atom": 49, "magnetic_order": "antiferromagnetic"}, "notes_on_the_results": {"notes": ["By Löwdin's projections in the DFT code, Au's d orbitals hold 9.68 electrons, and dxy + dx²−y² − (dxz + dyz)/2 − dz² is 0.00, with z along the axis of Vzz. These counts move charge from anions to cations, so they compare only between sites with like neighbours, and to about 0.03 electron. A positive imbalance makes Vzz more positive, but uneven p orbitals, which aren't counted, often outweigh it.", "The gradient at Au is less sure than the known error says. Those of linear gold(I) were 11 to 38% too small, and those of square-planar gold(III) up to 1.9 mm/s off, most of all where the measured one is near zero.", "The gradients are those of the magnetic state, whose order, uneven filling of the orbitals or slight distortion can give a site a gradient or an asymmetry that the structure's symmetry forbids. Where it makes a site's atoms differ, the largest is given. Vzz runs from −16.8 to −16.2 at Ba3. An NQR line leaves out the hyperfine field of that order, which would split it.", "The remaining notes are on the crystal's structure and ground state.", "The ground state's bands, in r²SCAN+rVV10, touch or overlap only slightly, and that functional can close a real gap."]}, "run_times": {"this_property": ["r²SCAN+rVV10 single point with electric field gradients (24 atoms, 240 k-points, spin-polarised): 5.1 min on 16 vCPUs (Intel Xeon).", "r²SCAN+rVV10 single point with electric field gradients on a coarser k-mesh as a check (24 atoms, 144 k-points, spin-polarised): 5.6 min on 16 vCPUs (Intel Xeon).", "r²SCAN+rVV10 single point (24 atoms, 144 k-points, spin-polarised): 3.6 min on 16 vCPUs (Intel Xeon).", "Together these used 3.8 vCPU-hours."]}}